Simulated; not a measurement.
{"property": "core-level binding energies and their shifts (XPS)", "surface": "bare amorphous InGaZnO₄", "species": "AlMe2(OiPr) (isopropoxodimethylaluminium), adsorbed whole. Its Al is bonded to 1 O of the surface; its O is bonded to 1 Zn of the surface.", "structure_from": "r²SCAN+rVV10 in our DFT code relaxed it, after a search with a learned potential. It's the lowest structure found in which the adsorbate stays whole, and its reactions, which may lead lower, weren't searched for. In that functional it lies at -3.40 eV from the clean slab and the free adsorbate.", "series": ["Core levels after adsorption of compounds of Al on bare amorphous InGaZnO₄, changing the ligands"], "slab": "The slab was cut from a glass that the learned potential PET-MAD-S 1.6 quenched from the melt, and that r²SCAN+rVV10 relaxed to zero stress. Its lower part is held, and carries three split water molecules. That potential placed the water, and annealed the slab, and r²SCAN+rVV10 then chose among several forms. Here its cell has 52 O, 12 Zn, 12 In, 12 Ga, 19 H, Al and 5 C in all, on 1.16 nm², which makes 0.86 of the added species per nm². This is one patch of 1.2 nm² of one glass, whose sites differ from each other and from other patches'.", "definition": "A binding energy is the energy that takes one electron out of that atom's core shell, with the other electrons relaxed and the nuclei held, as in the main line of an X-ray photoelectron spectrum (XPS). It counts from the clean face's vacuum level, with the substrate's own lines held where they are on the clean face, as spectra are aligned in practice. A measured spectrum counts from the sample's Fermi level, and so lies several eV lower, so it's the distances between the lines here, the substrate's included, that compare with one. A shift is this line less the other, so that a positive one is a higher binding energy. Its initial-state part is the change in the depth of the shell's Kohn–Sham level without a hole, and its final-state part is the rest, which is negative where the hole is better screened. Satellites, multiplets and vibrations are left out.", "method": "Plane-wave PAW DFT in VASP 6.6.1, in r²SCAN, HSE06 and PBEsol, all on that one structure, with a cutoff of 450 eV, real-space projectors, Gaussian smearing of 0.05 eV, the Γ point, and the Coulomb kernel cut off across the vacuum. The PAW files are O, Zn, In_d, Ga_d, H, Al_GW and C. Each energy is the difference of two self-consistent total energies, with and without the hole (ΔSCF). The hole is spherical and has no spin, and the rest of the core is frozen. The runs have no spin. The electron leaves the slab. Our own classical correction turns the thin slab, with a hole in every cell, into a thick solid with one hole. It treats the hole as a charge in a layered dielectric (after Komsa and Pasquarello, Phys. Rev. Lett. 110, 095505, 2013), whose permittivity is the slab's own answer to a field in r²SCAN. With a hole the bands' fillings are held, with few or no empty bands, so VASP's warnings of too few bands and of their order are expected. The energy is minimised until a step gains under 3 meV, or for at most 16 steps (twice, if those still gain over 30), in PBEsol from the ground state's orbitals, and then in each other functional from the last one's. That aims at the state which grows out of the ground state, though where the hole pulls an empty level down, electrons can drift into it. Charges are Bader's, from critic2, and count the hole's own. They're only a rough guide to a shift, since a hole makes its atom's basin swell, and the border between two atoms of one element moves easily. So a species' gain of Bader electrons overstates what the hole draws from the slab, most of all where its atom is bonded to the surface. A bond here is a distance within about 0.4 Å of the sum of two covalent radii.", "scale": "The calculation gives only differences, so each functional is made to match one measured line of each element, which no shift depends on: Al 2p3/2 at 72.7 eV from the Fermi level in aluminium (as given by Preobrajenski et al., 2021), with HSE06 made to match r²SCAN on AlCl3 gas instead; O 1s at 539.9 eV in H2O gas (as given by Ozaki et al., 2016); C 1s at 290.84 eV in CH4 gas (as given by Wang and Chong, 2025); Zn 2p3/2 at 1021.8 eV from the Fermi level in zinc (as given by the X-Ray Data Booklet), with HSE06 made to match r²SCAN on ZnMe2 gas instead; Ga 2p3/2 at 1116.4 eV from the Fermi level in gallium (as given by the X-Ray Data Booklet), with HSE06 made to match r²SCAN on GaMe3 gas instead; In 3d5/2 at 443.9 eV from the Fermi level in indium (as given by the X-Ray Data Booklet), with HSE06 made to match r²SCAN on InMe3 gas instead. ", "known_errors": "Our lab check was on OH, water and small molecules on oxides, half of them on TiO₂. r²SCAN missed 14 measured shifts between two lines of one element in one sample by 0.30 eV on average, or 11% of their mean size (HSE06 by 0.31 eV and PBEsol by 0.29 eV), and by 1.1 at most, and had the right sign in 14 of the 14 of 0.2 eV or more. It missed 4 distances between lines of unlike elements by 0.34 eV on average, or 0.16% (HSE06 by 0.26 eV and PBEsol by 0.53 eV), and by 0.5 at most. That met our own marks. It had no case like this one, with such a species on this sort of substrate, so these values' errors may be larger. The scale of Al, Zn, Ga and In is set in a metallic crystal, and carries over to other materials less well. On such scales r²SCAN's binding energies of gases were off from measurements by -0.1 to +0.1 eV for Sn, -1.2 to -0.3 eV for Ti, -1.1 to -0.3 eV for Cr, +0.3 to +0.4 eV for Fe and +0.2 to +0.9 eV for Co (at most 0.3%), and no other element was tested. A distance between such a line and another element's has that error too, and shifts between like compounds should be surer. On the molecules by which we chose the PAW files, r²SCAN's shifts differed on average from those of all-electron PySCF, whose whole core relaxes, by 0.15 eV for Al (6%; 6 molecules; 0.09 eV in the final-state part alone), 0.03 eV for O (2%; 8 molecules; 0.05 eV in the final-state part alone), 0.05 eV for C (1%; 10 molecules; 0.03 eV in the final-state part alone), 0.14 eV for Zn (6%; 3 molecules; 0.29 eV in the final-state part alone), 0.04 eV for Ga (2%; 4 molecules; 0.29 eV in the final-state part alone) and 0.04 eV for In (2%; 3 molecules; 0.08 eV in the final-state part alone). In tests on a few insulators and semiconductors, a line moved by 0.03 eV on average and 0.16 at most with the holes twice as far apart, at the same coverage (21 holes, in PBEsol); by 0.03 eV on average and 0.10 at most with a thicker slab (9 holes, in PBEsol); by 0.01 eV on average and 0.08 at most with a finer k-mesh (15 holes, in PBEsol); by 0.03 eV on average and 0.13 at most with a cutoff of 600 eV and exact projectors (9 holes, in r²SCAN). Between our thin slabs of one compound, the distance of the substrate's own lines from each other varies by up to about 0.4 eV (0.7 in SrTiO₃). No shift of a surface species from a free molecule was checked against measurements, and such a one also has the error of the face's vacuum level. The lines are for this coverage, and include the field of the species in the other cells. In three PBEsol tests outside metals, a quarter of the coverage moved a line by 0.14 to 0.37 eV, or 14 to 27% of the species' change to the vacuum level. A line also depends on its structure: bonds 0.02 Å shorter moved one molecule's Hf 4f by 0.22 eV.", "substrate": {"about": "Its own lines are of a hole on one atom near the clean slab's middle, which is only 5 Å under its outermost atoms, moved by their initial-state shifts to the mean of that element's atoms there.", "binding_energy_eV": {"In 3d5/2": {"r²SCAN": 450.38, "HSE06": 450.5, "PBEsol": 450.19}, "Ga 2p3/2": {"r²SCAN": 1123.01, "HSE06": 1123.15, "PBEsol": 1122.76}, "Zn 2p3/2": {"r²SCAN": 1027.16, "HSE06": 1027.3, "PBEsol": 1027.0}, "O 1s": {"r²SCAN": 536.04, "HSE06": 536.05, "PBEsol": 536.09}}, "standard_deviation_of_those_atoms'_levels_in_r²SCAN_eV": {"In": 0.25, "Ga": 0.2, "Zn": 0.23, "O": 0.27}, "electronic_permittivity_in_the_slab's_middle_in_r²SCAN": 4.2, "change_of_the_vacuum_level_from_the_clean_face's_in_r²SCAN_eV": -0.38}, "lines": [{"line": "Al 2p3/2", "atom": "Al1", "which_is": "Al in AlMe2(OiPr), bonded to O and 2 C, and to O of the surface", "atoms_like_it_with_itself": 1, "bond_lengths_ang": {"O": [1.86], "C": [1.96, 1.96], "surface O": [1.83]}, "height_over_the_clean_face's_outermost_heavy_atom_ang": 1.1, "binding_energy_eV": {"r²SCAN": 78.57, "HSE06": 78.54, "PBEsol": 78.43}, "shifts": [{"from": "free AlMe2(OiPr)'s Al bonded to O and 2 C", "eV": {"r²SCAN": -0.87, "HSE06": -0.89, "PBEsol": -0.95}, "initial-state_part_in_r²SCAN_eV": 0.26, "final-state_part_in_r²SCAN_eV": -1.13}], "in_r²SCAN": {"bader_charge_without_and_with_the_hole_e": [2.36, 2.57], "species'_gain_of_bader_electrons_with_the_hole": 0.2, "correction_for_the_hole's_images_already_included_eV": 3.05}}, {"line": "O 1s", "atom": "O2", "which_is": "O in AlMe2(OiPr), bonded to C and Al, and to Zn of the surface", "atoms_like_it_with_itself": 1, "bond_lengths_ang": {"C": [1.46], "Al": [1.86], "surface Zn": [1.96]}, "height_over_the_clean_face's_outermost_heavy_atom_ang": 0.3, "binding_energy_eV": {"r²SCAN": 537.3, "HSE06": 537.3, "PBEsol": 537.35}, "shifts": [{"from": "the substrate's own line", "eV": {"r²SCAN": 1.27, "HSE06": 1.25, "PBEsol": 1.26}, "initial-state_part_in_r²SCAN_eV": 0.38, "final-state_part_in_r²SCAN_eV": 0.89}, {"from": "free AlMe2(OiPr)'s O bonded to C and Al", "eV": {"r²SCAN": 0.51, "HSE06": 0.55, "PBEsol": 0.43}, "initial-state_part_in_r²SCAN_eV": 1.88, "final-state_part_in_r²SCAN_eV": -1.37}], "in_r²SCAN": {"bader_charge_without_and_with_the_hole_e": [-1.33, -0.79], "species'_gain_of_bader_electrons_with_the_hole": 0.2, "correction_for_the_hole's_images_already_included_eV": 2.95}}, {"line": "C 1s", "atom": "C3", "which_is": "C in AlMe2(OiPr), bonded to H, O and 2 C", "atoms_like_it_with_itself": 1, "bond_lengths_ang": {"H": [1.1], "O": [1.46], "C": [1.51, 1.52]}, "height_over_the_clean_face's_outermost_heavy_atom_ang": 1.3, "binding_energy_eV": {"r²SCAN": 292.03, "HSE06": 292.12, "PBEsol": 291.97}, "shifts": [{"from": "free AlMe2(OiPr)'s C bonded to H, O and 2 C", "eV": {"r²SCAN": 0.14, "HSE06": 0.18, "PBEsol": 0.03}, "initial-state_part_in_r²SCAN_eV": 1.23, "final-state_part_in_r²SCAN_eV": -1.09}], "in_r²SCAN": {"bader_charge_without_and_with_the_hole_e": [0.46, -0.57], "species'_gain_of_bader_electrons_with_the_hole": 0.14, "correction_for_the_hole's_images_already_included_eV": 3.05}}, {"line": "C 1s", "atom": "C4", "which_is": "C in AlMe2(OiPr), bonded to 3 H and Al", "atoms_like_it_with_itself": 2, "bond_lengths_ang": {"H": [1.09, 1.1, 1.1], "Al": [1.96]}, "height_over_the_clean_face's_outermost_heavy_atom_ang": 2.4, "binding_energy_eV": {"r²SCAN": 288.79, "HSE06": 288.85, "PBEsol": 288.84}, "shifts": [{"from": "free AlMe2(OiPr)'s C bonded to 3 H and Al", "eV": {"r²SCAN": -0.79, "HSE06": -0.77, "PBEsol": -0.84}, "initial-state_part_in_r²SCAN_eV": 0.11, "final-state_part_in_r²SCAN_eV": -0.9}], "in_r²SCAN": {"bader_charge_without_and_with_the_hole_e": [-0.69, -1.34], "species'_gain_of_bader_electrons_with_the_hole": 0.11, "correction_for_the_hole's_images_already_included_eV": 3.23}}, {"line": "C 1s", "atom": "C5", "which_is": "C in AlMe2(OiPr), bonded to 3 H and C", "atoms_like_it_with_itself": 1, "bond_lengths_ang": {"H": [1.09, 1.09, 1.09], "C": [1.52]}, "height_over_the_clean_face's_outermost_heavy_atom_ang": 1.5, "binding_energy_eV": {"r²SCAN": 290.02, "HSE06": 290.06, "PBEsol": 289.96}, "shifts": [{"from": "free AlMe2(OiPr)'s C bonded to 3 H and C", "eV": {"r²SCAN": -0.27, "HSE06": -0.24, "PBEsol": -0.36}, "initial-state_part_in_r²SCAN_eV": 0.79, "final-state_part_in_r²SCAN_eV": -1.06}], "in_r²SCAN": {"bader_charge_without_and_with_the_hole_e": [-0.03, -1.11], "species'_gain_of_bader_electrons_with_the_hole": 0.11, "correction_for_the_hole's_images_already_included_eV": 3.08}}, {"line": "C 1s", "atom": "C6", "which_is": "C in AlMe2(OiPr), bonded to 3 H and C", "atoms_like_it_with_itself": 1, "bond_lengths_ang": {"H": [1.09, 1.09, 1.1], "C": [1.51]}, "height_over_the_clean_face's_outermost_heavy_atom_ang": 0.9, "binding_energy_eV": {"r²SCAN": 290.45, "HSE06": 290.52, "PBEsol": 290.34}, "shifts": [{"from": "free AlMe2(OiPr)'s C bonded to 3 H and C", "eV": {"r²SCAN": 0.16, "HSE06": 0.22, "PBEsol": 0.02}, "initial-state_part_in_r²SCAN_eV": 1.42, "final-state_part_in_r²SCAN_eV": -1.26}], "in_r²SCAN": {"bader_charge_without_and_with_the_hole_e": [0.02, -1.13], "species'_gain_of_bader_electrons_with_the_hole": 0.11, "correction_for_the_hole's_images_already_included_eV": 2.98}}, {"line": "Zn 2p3/2", "atom": "Zn7", "which_is": "surface Zn bonded to 3 O, and to O of the species", "atoms_like_it_with_itself": 1, "bond_lengths_ang": {"O": [1.91, 1.98, 2.09], "species O": [1.96]}, "height_over_the_clean_face's_outermost_heavy_atom_ang": -1.5, "binding_energy_eV": {"r²SCAN": 1027.25, "HSE06": 1027.38, "PBEsol": 1027.1}, "shifts": [{"from": "the substrate's own line", "eV": {"r²SCAN": 0.09, "HSE06": 0.08, "PBEsol": 0.1}, "initial-state_part_in_r²SCAN_eV": -0.06, "final-state_part_in_r²SCAN_eV": 0.15}], "in_r²SCAN": {"bader_charge_without_and_with_the_hole_e": [1.32, 1.91], "correction_for_the_hole's_images_already_included_eV": 2.71}}, {"line": "O 1s", "atom": "O8", "which_is": "surface O bonded to 2 Ga, and to Al of the species", "atoms_like_it_with_itself": 1, "bond_lengths_ang": {"Ga": [1.88, 1.89], "species Al": [1.83]}, "height_over_the_clean_face's_outermost_heavy_atom_ang": -0.4, "binding_energy_eV": {"r²SCAN": 537.17, "HSE06": 537.2, "PBEsol": 537.2}, "shifts": [{"from": "the substrate's own line", "eV": {"r²SCAN": 1.14, "HSE06": 1.16, "PBEsol": 1.11}, "initial-state_part_in_r²SCAN_eV": 0.64, "final-state_part_in_r²SCAN_eV": 0.5}], "in_r²SCAN": {"bader_charge_without_and_with_the_hole_e": [-1.37, -0.83], "correction_for_the_hole's_images_already_included_eV": 2.81}}], "agreement_of_the_functionals": {"shifts_whose_sign_they_agree_on": 6, "shifts_whose_sign_they_disagree_on": 0, "other_shifts_within_0.1_eV_of_zero_in_one_or_more": 3, "their_mean_span": "0.09 eV, or 16% of the shifts' mean size"}, "clean_face's_top_atoms'_binding_energies_in_r²SCAN_eV": ["Zn bonded to 3 O, 3.0 Å deep: 1027.48", "Zn bonded to 3 O, 1.9 Å deep: 1028.13", "O bonded to Ga and In, 0.0 Å deep: 535.19", "O bonded to 2 Ga and Zn, 3.1 Å deep: 536.43", "O bonded to Zn and 2 Ga, 0.9 Å deep: 537.14", "O bonded to Ga, Zn and In, 2.0 Å deep: 536.06", "O bonded to Ga, Zn and In, 2.1 Å deep: 536.50", "O bonded to 3 Ga, 2.8 Å deep: 535.98", "O bonded to 3 Ga, 1.5 Å deep: 537.15", "O bonded to 2 Ga, 0.4 Å deep: 535.70"], "structure": {"about": "In Å, with z along the outward normal. The atoms with lines are numbered, and the rest of the species and the slab's nearest atoms follow.", "cell_ang": [[10.829, 0.0, 0.0], [0.318, 10.751, 0.0], [0.0, 0.0, 25.0]], "atoms": ["Al1 0.00 0.00 0.00", "O2 1.31 1.07 -0.76", "C3 2.09 1.82 0.21", "C4 0.85 -1.22 1.28", "C5 1.52 3.21 0.40", "C6 3.54 1.85 -0.22", "Zn7 1.30 1.87 -2.56", "O8 -0.51 -0.99 -1.45", "C -1.57 1.10 0.41", "H -2.45 0.48 0.60", "H -1.83 1.80 -0.39", "H -1.44 1.72 1.31", "H 0.22 -2.10 1.45", "H 1.03 -0.78 2.26", "H 1.82 -1.59 0.92", "H 2.03 3.73 1.21", "H 0.45 3.17 0.63", "H 1.67 3.81 -0.51", "H 2.02 1.26 1.16", "H 3.95 0.84 -0.34", "H 3.61 2.38 -1.18", "H 4.15 2.39 0.50", "Ga 0.59 -2.20 -2.38", "Ga -1.00 -0.05 -3.02", "O 1.64 3.68 -3.04", "O -0.54 1.66 -3.27", "O 2.60 0.60 -3.58", "O 0.24 -1.23 -3.88", "O 4.48 3.26 -3.45", "Zn 4.63 1.40 -3.44", "O 3.58 5.57 -1.07", "Zn 3.56 -0.88 -2.59", "O 5.28 -0.25 -2.74", "O 2.40 -2.16 -1.94", "In 5.05 4.82 -2.22", "O -2.30 -0.65 -4.18", "Ga 2.13 0.27 -5.34", "In 2.89 3.75 -4.79", "Ga 0.54 5.12 -3.38", "O 2.22 2.05 -5.92", "O 1.11 6.70 -2.56"]}, "run_times": ["the ground state of a slab in VASP, in PBEsol and then r²SCAN and then HSE06, with its answer to a field (113 atoms): 2,026 s on 16 vCPUs (Intel Xeon).", "a core hole of a slab in VASP, in PBEsol and then r²SCAN and then HSE06, 8 runs (113 atoms): 867 to 1,594 s each on 16 vCPUs (AMD EPYC, Intel Xeon)."]}